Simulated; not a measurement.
{"formula": "CsPuVCl6", "space_group": "P312", "property": "magnetic ground state among collinear orders", "method": {"name": "r²SCAN+U+rVV10 (U = 1 eV on V)", "program": "dft", "known_error": "On oxides and halides with a U in our tests, it told rightly whether a magnet has a net moment or is an antiferromagnet in 158 of 184, missed measured ordered moments by 0.3 μB on average, and gave an order to 10 of 11 that really have none."}, "notes": ["The moments are spins alone, and a site's is that within a sphere whose radius is about 0.4 of its atom's shortest bond.", "A partly filled 5f shell has several states in r²SCAN, and a calculation can end in one that is up to 0.1 eV per atom above the lowest, with another gap and another ranking of the magnetic orders.", "The moments on plutonium are the spins alone, without the orbital moment, which opposes the spin and is usually as large or larger. The real moments on plutonium, and their order, may be quite different, or they may vanish. With five 5f electrons plutonium's real moment is about 1 μB at most, and with six it is zero, so a larger spin here doesn't mean a larger real moment.", "r²SCAN puts the filled 5f levels of plutonium too high and the empty ones too low, so the real gap may be much wider than r²SCAN's, as it was by 1.5 to 2 eV in our tests of three dioxides."], "caution": "Some of these results are doubtful; see the notes after them.", "values": {"magnetic_order": "ferrimagnetic", "kind_of_order_is_decided_in_this_method": false, "net_moment_μB_per_formula_unit": 2.0, "magnetisation_T": 0.077, "site_moments_μB": {"Pu": 4.69, "V": -2.49}, "list_of_orders_from_another_structure_or_filling": [{"order": "spins opposed in 1/3 of the Pu–V pairs at 3.84 Å and all of the Pu–Pu pairs at 7.89 Å", "energy_meV_per_magnetic_atom": -28}, {"order": "spins opposed in 1/3 of the Pu–V pairs at 3.84 Å and none of the Pu–Pu pairs at 7.89 Å", "energy_meV_per_magnetic_atom": -28}, {"order": "spins opposed in 2/3 of the Pu–V pairs at 3.84 Å and none of the Pu–Pu pairs at 7.89 Å", "energy_meV_per_magnetic_atom": -23}, {"order": "parallel spins", "energy_meV_per_magnetic_atom": 0}, {"order": "the ground state's order (spins opposed in all of the Pu–V pairs at 3.84 Å and none of the Pu–Pu pairs at 7.89 Å)", "energy_meV_per_magnetic_atom": 119}]}, "structure": {"cell": {"a": 6.723, "c": 7.773}, "sites": [["Cs", "1a", 0, 0, 0], ["Pu", "1d", "1/3", "2/3", 0.5], ["V", "1f", "2/3", "1/3", 0.5], ["Cl", "6l", 0.3741, 0.025, 0.3098]], "relaxed_in": "r²SCAN+U+rVV10 (U = 1 eV on V)", "starting_structure": "a calculated one from the Alexandria database"}, "ground_state": {"method": "r²SCAN+U+rVV10", "program": "dft", "energy_above_hull_meV_per_atom": 80}, "notes_on_the_results": {"notes": ["The lowest orders lie so close that the rougher and the final runs rank them differently, so the kind of order isn't decided.", "By their coarse meshes of k-points, the list's energies can be several meV off.", "Spins are opposed in all of the Pu–V pairs at 3.88 Å.", "This is the lowest state found from eight collinear starts. The list's distances and energies, per Pu or V atom, are from rougher runs with fewer k-points, on the structure to which parallel spins first relaxed. With the two compared states relaxed and with the full k-points, this state lies 0.8 meV per Pu or V atom below parallel spins. The order that is lowest in the list ends 2.3 meV per Pu or V atom above this one. The list leaves out further states, from −23 up. In the list, the state at +119 is a metal.", "Parallel spins gain 40 meV per Pu or V atom by a distortion that changes the crystal's symmetry, to which an opposed order led, and the comparison allows for that. Much of that gain may come from another filling of the f orbitals, and not from the atoms' moves.", "A distortion to a lower symmetry strains the crystal by up to 0.5% and shifts atoms by up to 0.03 Å, which is averaged out in the structure that is given.", "The list is from before parallel spins gained 40 meV per Pu or V atom, so its differences hold much of that gain, and aren't couplings of the spins.", "Its bands and formation energy have no values with spin–orbit coupling, since the further runs for that didn't find the crystal's gap again, even without the coupling.", "The sizes of their spin moments in μB with the coupling, and in brackets without it, are: Pu 4.53 (4.69), V 2.49 (2.49), net 1.86 (2.00) per formula unit."]}}